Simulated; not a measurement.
{"formula": "BaRhAs2", "space_group": "Cmcm", "property": "optical response and colour of a metal", "method": {"name": "r²SCAN", "program": "dft", "known_error": "In our tests on 21 metals, its reflectance near 633 nm missed the measured one by 4 percentage points in the median, but by 19 to 28 in copper, TiN and AuAl₂, and in an earlier test by 38 in VN."}, "notes": ["The spectrum is that of independent particles, without local fields or spin–orbit coupling. The free electrons' damping isn't calculated, but taken as 0.1 eV. The transitions between bands are smeared by 0.1 eV, and their lifetimes, which would smooth peaks and dips, are left out.", "A reflectance is a flat surface's at normal incidence, and the colour is that of its mirror reflection in daylight. They and ε are means over polarisations. The film is free-standing and has that mean ε, and the sunlight is AM1.5G. The sphere is far smaller than the wavelength, and a value for a range is a mean over photon energy.", "The lowest plasmon is taken as the first energy at which ε₁ rises through zero with an ε₂ under 2, or under 5 if that zero is sharp. The strongest peak of energy loss can lie far higher. Over 8 eV ε₁ often grazes zero, so the plasmon can be many eV wide, and another zero could have counted. Its energy hasn't been tested against measurement."], "structure": {"cell": {"a": 4.656, "b": 17.219, "c": 4.564}, "sites": [["Ba", "4c", 0, 0.1034, 0.25], ["Rh", "4c", 0, 0.3093, 0.25], ["As", "4c", 0, 0.453, 0.25], ["As", "4c", 0, 0.7498, 0.25]], "relaxed_in": "r²SCAN", "starting_structure": "a calculated one from the Alexandria database"}, "values": {"unscreened_plasma_energy_of_free_electrons_eV": 3.61, "least_unscreened_plasma_energy_over_polarisations_eV": 2.76, "polarisation_of_plasmon_and_onset": "along a", "lowest_plasmon_eV": 12.53, "interband_onset_eV": null, "reflectance_percent": {"450 nm": 42, "550 nm": 44, "633 nm": 46, "650 nm": 45}, "permittivity_at_633_nm": {"ε1": 1.9, "ε2": 15}, "interband_ε2": {"0.5 eV": 47, "0.75 eV": 33, "1 eV": 20, "1.25 eV": 17, "1.5 eV": 14, "2 eV": 15, "3 eV": 7.3, "5 eV": 7.9}, "colour_CIELAB": {"L*": 73, "a*": -1, "b*": 3, "C*": 3}, "sunlight_absorbed_by_an_opaque_piece_percent": 48, "daylight_through_a_10_nm_film_percent": 32, "width_of_hyperbolic_range_eV": 0.0, "absorption_of_a_small_sphere_in_water_um2_per_um3": {"400 to 700 nm": 21, "700 to 1350 nm": 9.3}, "mean_interband_ε2_from_800_to_2500_nm": 24}, "ground_state": {"method": "r²SCAN", "program": "dft", "energy_above_hull_meV_per_atom": 50, "magnetic_order": "none"}, "notes_on_the_results": {"notes": ["The free electrons' plasma energy is 3.61 eV (4.4 along a, 2.8 along b and 3.5 along c). The plasmon is given for light polarised along a, where the crystal conducts best. That polarisation's ε₁ first rises through zero at 2.12 eV, but with an ε₂ of 6.6 that is too damped to count as a plasmon. The lowest zero that is sharp, or has little loss, is the plasmon at 12.53 eV.", "Up to 8 eV, the mean ε₂ of the transitions between bands has a local peak of 8.2 at 5.2 eV. For light polarised along a, the ε₂ of the transitions between bands is already over 1 at 0.3 eV, the lowest energy that is looked at, so no onset is given. A clear window, in which it stays under 1 just above the plasmon, is looked for only where the plasmon lies under 5 eV.", "At 633 nm, by axis, ε is −0.38 + 7.2i along a, 1.6 + 23i along b and 4.5 + 15i along c. Depending on the polarisation, it reflects 38% along a, 55% along b and 45% along c, a contrast of 17 points.", "Between 0.5 and 5 eV, a small sphere of it in water absorbs with its most prominent peak at 3.24 eV, where its cross-section for each volume is 36 μm² per μm³ and ε is −1.5 + 6.0i for the polarisation that absorbs most. By 5 eV that cross-section has risen further, to 48. The sphere's plasmon needs ε₁ near −3.5 and a small ε₂.", "From 0.52 eV to 3.34 eV, ε₁ is negative for one polarisation and positive for another, and that is the widest of several such stretches. But to count as hyperbolic it has to be larger in size than ε₂ in both, and no such range is 0.05 eV wide. Within that stretch it comes nearest at 2.77 eV, where ε is 2.4 + 5.4i along a, −4.6 + 10i along b and −1.7 + 9.4i along c."]}, "run_times": {"this_property": ["r²SCAN single point with independent-particle optics (8 atoms, 336 k-points, 168-point k-mesh for the optics, 130 bands, k·p interpolation between the k-points): 91 s on 4 vCPUs (AMD EPYC)."]}}